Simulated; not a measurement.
{"formula": "TlSrScCl6", "space_group": "P-31c", "property": "relaxed structure and formation energy", "method": {"name": "r²SCAN+rVV10", "program": "our DFT code"}, "notes": ["A learned potential took the relaxation's first steps, and DFT finished it. No distortion of lower symmetry was looked for, except any that an order of spins or orbitals brings, so the crystal may be unstable against one.", "The values with spin–orbit coupling rest on a further run, with no atom moved. All the others leave it out. In our tests on six compounds, our DFT code and VASP differed by 0.01 eV per atom on average in the coupling's effect on the formation energy.", "The hull is built from a list of measured and predicted phases of these elements, in the same method. Most of those were relaxed by a learned potential and then loosely by DFT, which in a few left the potential's cell as it was.", "In our tests the cohesive energies of 22 transition metals missed by 0.4 eV per atom on average, and a compound carries its elements' errors in proportion.", "Without spin–orbit coupling, which lowers free atoms of Tl, Pb, Bi and Po, the cohesive energy is too high.", "Our list of phases has no other structure of this formula, so none was compared.", "The gap of a halide in r²SCAN+rVV10 is typically 25 to 35% too narrow, by our tests."], "values": {"formation_energy_eV_per_atom": -2.331, "energy_above_hull_meV_per_atom": 49, "cohesive_energy_eV_per_atom": 4.15, "band_gap_eV": 3.54, "gap_is_direct": false, "least_direct_gap_eV": 3.68, "density_g_per_cm3": 3.3, "volume_Å3_per_atom": 30.77, "magnetic_order": "none", "formation_energy_with_spin_orbit_eV_per_atom": -2.31, "band_gap_with_spin_orbit_eV": 3.5, "least_direct_gap_with_spin_orbit_eV": 3.6, "dimensions_of_bonding": 3, "is_polar": false, "nearest_neighbours_Å": {"Sc–Cl": 2.5, "Sr–Cl": 2.88, "Tl–Cl": 3.15}, "neighbours": {"Tl": "6 Cl at 3.15 Å [TlCl₆ octahedron, angles 86 to 94°]", "Sr": "6 Cl at 2.88 Å [SrCl₆ octahedron, angles 73 to 97°]", "Sc": "6 Cl at 2.50 Å [ScCl₆ octahedron, angles 87 to 94°]", "Cl": "1 Sc at 2.50 Å, 1 Sr at 2.88 Å and 1 Tl at 3.15 Å"}, "lowest_mixture_of_other_formulas": [{"formula": "Tl3ScCl6", "space_group": "P4_2/m", "share_of_atoms": 0.37, "formation_energy_eV_per_atom": -1.779, "structure_is_by_analogy": true}, {"formula": "SrCl2", "space_group": "Pnma", "share_of_atoms": 0.333, "formation_energy_eV_per_atom": -2.932, "structure_is_by_analogy": true}, {"formula": "ScCl3", "space_group": "R-3", "share_of_atoms": 0.296, "formation_energy_eV_per_atom": -2.51, "structure_is_from": "the Materials Project"}], "energy_above_that_mixture_meV_per_atom": 49}, "structure": {"cell": {"a": 7.148, "c": 12.515}, "sites": [["Tl", "2b", 0, 0, 0], ["Sr", "2c", "1/3", "2/3", 0.25], ["Sc", "2d", "2/3", "1/3", 0.25], ["Cl", "12i", 0.0405, 0.392, 0.634]], "relaxed_in": "r²SCAN+rVV10", "before_relaxation": {"source": "a calculated one from the Alexandria database", "space_group": "P-31c", "cell": {"a": 7.197, "c": 13.394}, "sites": [["Tl", "2b", 0, 0, 0], ["Sr", "2c", "1/3", "2/3", 0.25], ["Sc", "2d", "2/3", "1/3", 0.25], ["Cl", "12i", 0.0409, 0.3901, 0.641]]}}, "notes_on_the_results": {"notes": ["Through its 6 Cl, Tl shares corners with 6 Sr and 6 Sc. Through its 6 Cl, Sr shares edges with 3 Sc, and corners with 6 Tl. Through its 6 Cl, Sc shares edges with 3 Sr, and corners with 6 Tl.", "The formation energy is relative to hcp Tl, fcc Sr (ferromagnetic in r²SCAN+rVV10, unlike the real metal; the moments lower that metal by about 8 meV per Sr atom), hcp Sc (ferromagnetic in r²SCAN+rVV10, unlike the real metal; the moments lower that metal by about 40 meV per Sc atom) and Cl₂ molecules.", "The SrCl₂ in the mixture lies 9 meV per atom below a measured form, which is in space group Fm-3m (COD 1541509).", "No moments survive from a start with parallel spins.", "The band gap is indirect, from Γ to M. The least direct gap lies at Γ."], "on_the_method": {"known_error": "On compounds with a large volume per atom in our tests, it missed measured formation enthalpies by 0.06 eV per atom and volumes by 1.7% on average. Its competing phases and elements may have used any of our builds. Put on one zero, their energies agreed within 0.13 meV per atom in nine of ten, but about one magnetic run in fifty ended in another state."}}, "run_times": {"relaxation_and_ground_state": ["The learned potential PET-MAD, first guess at the structure, which DFT may not use (18 atoms): 13 s on 4 vCPUs (AMD EPYC).", "Our DFT code, r²SCAN+rVV10 single point (18 atoms, 32 k-points, spin-polarised): 16 s on 16 vCPUs (Intel Xeon).", "Our DFT code, r²SCAN+rVV10 single point (18 atoms, 12 k-points): 19 s on 4 vCPUs (Intel Xeon).", "Our DFT code, r²SCAN+rVV10 relaxation, 3 runs (18 atoms): from 6 s (75 k-points, 2 steps) to 20 s (32 k-points, 8 steps) on 16 vCPUs, summing to 40 s.", "Our DFT code, r²SCAN+rVV10 single point with band energies, 2 runs (18 atoms, 32 k-points): 10 s (bands at 9 k-points) and 12 s (bands at 25 k-points) on 16 vCPUs (Intel Xeon).", "Our DFT code, r²SCAN+rVV10+SOC single point with band energies (18 atoms, 12 k-points, bands at 9 k-points): 33 s on 16 vCPUs (Intel Xeon).", "Together these used 32 vCPU-minutes."]}}